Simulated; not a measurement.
{"material": "amorphous SiO₂/largely crystalline HfO₂ with an oxide layer of 75% Ge and 25% Ba", "family": "dipole layers between amorphous silica and largely crystalline hafnia", "design": {"dopant": "Ba", "codopant": "Ge", "share": 75}, "added_cations_1e14_per_cm2": {"Ba": 1.81, "Ge": 5.44}, "method": "Learned potentials made this structure. NEP89 quenched the two films, and PET-MAD relaxed them, and then, with every mass set to 25 u, melted the middle of the stack at 5000 K, held it at 3200 K for 4.5 ps, cooled it to 1400 K in 9 ps and then to 100 K, and relaxed it. r²SCAN at 500 eV (PAW, Γ point, dipole correction) then relaxed it for up to 12 steps, towards 0.12 eV/Å. Atoms tagged 0 stayed where the potentials put them, and those tagged 2 moved as one body. The undoped stacks' and crystalline oxides' values were calculated beforehand in the DFT code, with the same PAW files. A threshold shift is the vacuum step of a blank, which is the same stack with a layer of HfO₂, less this stack's.", "check_against_measurements": "This method missed its check: for six elements, differences between mean shifts were 0.32 V off, where 0.25 was allowed and predicting no change gives 0.44. That supports a large change's direction, and not its size. The other quantities are unchecked. No measured shift was compared for Ba. No measured shift was compared for Ge.", "limits": "There is no silicon channel, gate metal or fixed charge, and the layer was put at the interface by hand. The potentials have no explicit long-range electrostatics. PET-MAD's energies favour large dipoles more than r²SCAN's do, so it probably exaggerates differences between layers. The slab's free faces can set its gap. The melt's height is fixed by an assumed volume for each oxide, which the added thickness mostly repeats.", "note": "This is one small glass. Its step scatters from glass to glass by 0.6 to 1.2 V, depending on the layer, so only the mean of many is a prediction. A state's shares are as the DFT code divides it among the atoms, and another division would give other shares.", "zero_of_the_shifts": "The blank only adds HfO₂ to HfO₂, which should shift nothing, yet its vacuum step lies 0.26 ± 0.05 V from that of the stack with no layer, for an unknown cause. So the zero of these shifts is unsure by about that much, and those from the blank were mostly more negative than the measured ones.", "threshold_shift_of_all_cells_V": {"mean": -0.513, "standard_error": 0.077, "cells": 126, "mean_from_the_stack_with_no_layer": -0.243}, "r2SCAN": {"vacuum_step_hafnia_less_silica_eV": -0.726, "slab_gap_eV": 3.342, "highest_filled_state_shares": {"Si": 0.01, "O": 0.94, "Hf": 0.03, "Ge": 0.01, "Ba": 0.01}, "lowest_empty_state_shares": {"Si": 0.04, "O": 0.6, "Hf": 0.06, "Ge": 0.28, "Ba": 0.02}, "threshold_shift_V": -0.515, "largest_force_left_eV_per_angstrom": 0.062, "dopants": {"Ba": {"effective_coordination_number": 4.02, "oxygen_bond_angstrom": 2.663, "share_of_its_oxygens_on_Si": 0.67, "share_of_its_oxygens_on_Hf": 0.22}, "Ge": {"effective_coordination_number": 4.53, "oxygen_bond_angstrom": 1.804, "share_of_its_oxygens_on_Si": 0.38, "share_of_its_oxygens_on_Hf": 0.5}}, "Si_O_Si_bridges": 40, "oxygens_on_one_Si": 16, "O_O_bonds": 0}, "structure_from_the_learned_potentials": {"cell_angstrom": [10.5, 10.5, 29.0], "elements": "Si Si O O O O Si Si O Si Si Si O O Si O O O O O Si Si Si O Si Si O O Si Si O Si O O O O O Si Si O O O O O O O O O O O Si O Si O O O Si O O O Si O O O O O O O O Si Si O O O O O Hf Hf Hf O O O Hf O O O O O Hf O Hf O Hf O O O O Hf O O Hf O Hf Hf Hf O O Hf Hf O Hf O O O O O Hf O O O O O Hf Hf Hf O Hf O Hf O O O O O O Hf O O O O O Hf O Hf O Ge Ba O O Ge O O O O O Ge O O O Ge Ge Ge Ba O O O", "tags": "1110111010001000001010101001111100010000111001100100101001011110011001011121111112121222212121211222122211121122221211122121211222111122222211211111111111111111111111", "positions_angstrom": [[2.024, 0.278, 12.474], [8.268, 0.92, 9.098], [1.978, 5.753, 9.536], [2.651, 1.291, 7.14], [3.655, 8.216, 10.876], [9.615, 0.334, 9.808], [4.526, 7.655, 12.125], [8.625, 1.405, 6.031], [7.805, 5.201, 16.069], [2.862, 2.906, 7.071], [1.826, 6.92, 8.424], [10.411, 3.842, 5.981], [1.968, 1.736, 13.129], [6.499, 3.457, 7.304], [7.624, 4.631, 7.348], [4.256, 3.054, 6.149], [7.015, 5.874, 6.524], [8.949, 10.359, 5.608], [9.83, 7.682, 11.328], [7.37, 8.236, 5.482], [9.788, 0.304, 11.438], [3.783, 0.12, 7.178], [2.549, 4.274, 9.876], [3.461, 9.398, 6.147], [8.412, 8.302, 11.547], [7.291, 8.768, 8.689], [8.755, 1.414, 7.674], [4.739, 9.147, 15.569], [0.026, 3.371, 11.585], [7.877, 3.881, 10.148], [9.893, 1.88, 11.821], [4.619, 7.679, 16.392], [2.096, 7.242, 5.278], [6.136, 8.044, 7.799], [7.091, 1.838, 5.545], [2.836, 9.875, 13.597], [9.135, 4.276, 6.894], [0.604, 6.722, 5.765], [6.324, 7.329, 6.335], [3.176, 3.6, 8.529], [9.905, 1.335, 14.725], [0.557, 10.112, 12.179], [7.731, 2.256, 9.883], [7.843, 4.937, 8.912], [9.776, 2.42, 5.399], [7.475, 8.148, 10.175], [1.728, 8.388, 9.216], [1.421, 3.504, 6.564], [3.222, 7.095, 7.6], [0.412, 4.009, 13.01], [3.409, 7.758, 6.122], [8.639, 8.682, 7.73], [6.911, 3.884, 16.181], [4.869, 7.239, 5.613], [5.315, 8.846, 12.857], [10.0, 7.893, 5.5], [8.78, 8.806, 6.081], [2.701, 0.067, 10.96], [7.026, 10.352, 8.937], [6.505, 4.069, 11.015], [5.227, 4.923, 11.534], [3.841, 4.385, 10.872], [1.312, 3.444, 10.547], [5.224, 0.85, 6.953], [3.758, 9.966, 8.639], [3.641, 6.711, 13.207], [5.464, 6.501, 11.41], [0.204, 5.249, 5.144], [0.657, 6.54, 7.382], [2.93, 9.301, 9.897], [5.748, 2.313, 6.432], [9.254, 4.176, 10.932], [2.133, 2.358, 16.217], [10.283, 3.947, 15.818], [7.88, 2.464, 23.85], [5.403, 6.781, 15.205], [7.175, 9.477, 17.985], [5.069, 4.126, 19.548], [4.895, 7.497, 19.716], [0.588, 9.541, 20.101], [4.032, 3.202, 17.671], [2.63, 5.968, 23.844], [9.883, 7.416, 19.685], [10.321, 2.467, 23.793], [2.315, 9.898, 16.39], [7.882, 5.962, 23.845], [2.623, 9.468, 23.848], [10.275, 7.719, 21.836], [9.026, 7.716, 23.423], [3.196, 0.43, 18.862], [6.439, 9.464, 22.323], [6.346, 2.428, 20.103], [9.027, 0.713, 23.425], [1.093, 6.046, 20.166], [7.552, 4.21, 22.034], [3.224, 6.951, 16.672], [7.487, 8.734, 16.186], [3.773, 0.715, 23.423], [5.025, 0.714, 21.838], [7.555, 0.711, 22.037], [2.236, 2.39, 18.484], [5.026, 7.713, 21.836], [3.773, 7.716, 23.42], [3.776, 4.216, 23.425], [10.086, 0.877, 19.765], [5.788, 9.403, 20.03], [6.003, 0.81, 18.135], [1.19, 5.968, 22.317], [6.744, 8.676, 14.374], [6.079, 5.873, 20.19], [6.44, 5.962, 22.322], [7.554, 7.715, 22.035], [5.025, 4.214, 21.84], [10.277, 0.715, 21.837], [9.025, 2.732, 19.142], [10.322, 5.968, 23.79], [2.067, 6.253, 18.314], [3.844, 5.675, 19.14], [1.49, 4.258, 18.354], [2.303, 7.719, 22.029], [2.305, 0.718, 22.032], [3.06, 8.118, 19.2], [6.439, 2.461, 22.323], [10.185, 4.379, 19.642], [1.187, 9.468, 22.318], [3.73, 2.654, 20.008], [4.862, 0.825, 19.774], [10.318, 9.468, 23.793], [1.19, 2.467, 22.32], [2.628, 2.468, 23.849], [5.226, 4.468, 13.104], [8.981, 5.793, 20.311], [8.178, 0.386, 19.395], [8.334, 8.311, 18.97], [5.064, 9.464, 23.791], [9.027, 4.212, 23.421], [5.07, 2.464, 23.797], [5.072, 5.968, 23.796], [7.875, 9.464, 23.856], [2.304, 4.217, 22.034], [0.739, 7.815, 18.098], [0.784, 2.758, 14.649], [10.276, 4.213, 21.835], [1.802, 9.519, 18.298], [0.897, 2.483, 20.196], [3.798, 3.051, 15.92], [0.745, 6.88, 13.16], [4.336, 1.443, 15.086], [5.37, 4.152, 15.649], [8.301, 1.172, 15.347], [5.498, 7.944, 17.762], [8.226, 0.82, 17.046], [7.398, 2.693, 15.164], [8.445, 9.994, 11.858], [7.786, 7.788, 12.978], [3.443, 10.363, 15.203], [7.277, 0.155, 14.305], [6.77, 3.429, 17.767], [9.881, 5.676, 18.012], [9.572, 5.498, 16.273], [4.434, 5.457, 14.363], [7.483, 1.914, 18.585], [5.897, 1.568, 12.709], [10.157, 6.756, 15.323], [3.076, 4.401, 14.884], [0.76, 0.858, 18.167]]}, "structure_after_r2SCAN": {"cell_angstrom": [10.5, 10.5, 29.0], "elements": "Si Si O O O O Si Si O Si Si Si O O Si O O O O O Si Si Si O Si Si O O Si Si O Si O O O O O Si Si O O O O O O O O O O O Si O Si O O O Si O O O Si O O O O O O O O Si Si O O O O O Hf Hf Hf O O O Hf O O O O O Hf O Hf O Hf O O O O Hf O O Hf O Hf Hf Hf O O Hf Hf O Hf O O O O O Hf O O O O O Hf Hf Hf O Hf O Hf O O O O O O Hf O O O O O Hf O Hf O Ge Ba O O Ge O O O O O Ge O O O Ge Ge Ge Ba O O O", "tags": "1110111010001000001010101001111100010000111001100100101001011110011001011121111112121222212121211222122211121122221211122121211222111122222211211111111111111111111111", "positions_angstrom": [[1.965, 0.24, 12.357], [8.269, 0.909, 9.09], [1.974, 5.757, 9.535], [2.651, 1.291, 7.14], [3.537, 8.198, 10.801], [9.613, 0.305, 9.773], [4.418, 7.554, 11.991], [8.625, 1.405, 6.031], [7.581, 5.072, 15.815], [2.862, 2.906, 7.071], [1.826, 6.92, 8.424], [10.411, 3.842, 5.981], [1.896, 1.69, 13.011], [6.499, 3.457, 7.304], [7.624, 4.631, 7.348], [4.256, 3.054, 6.149], [7.015, 5.874, 6.524], [8.949, 10.359, 5.608], [9.845, 7.68, 11.178], [7.37, 8.236, 5.482], [9.747, 0.26, 11.402], [3.783, 0.12, 7.178], [2.476, 4.247, 9.848], [3.461, 9.398, 6.147], [8.421, 8.252, 11.464], [7.291, 8.768, 8.689], [8.755, 1.414, 7.674], [4.582, 9.03, 15.436], [-0.048, 3.351, 11.515], [7.814, 3.856, 10.12], [9.863, 1.846, 11.767], [4.436, 7.527, 16.164], [2.096, 7.242, 5.278], [6.136, 8.044, 7.799], [7.091, 1.838, 5.545], [2.856, 9.824, 13.381], [9.135, 4.276, 6.894], [0.604, 6.722, 5.765], [6.324, 7.329, 6.335], [3.176, 3.6, 8.529], [9.717, 1.175, 14.508], [0.505, 10.053, 12.135], [7.725, 2.239, 9.854], [7.843, 4.937, 8.912], [9.776, 2.42, 5.399], [7.436, 8.102, 10.14], [1.661, 8.41, 9.13], [1.421, 3.504, 6.564], [3.222, 7.095, 7.6], [0.366, 3.982, 12.926], [3.409, 7.758, 6.122], [8.639, 8.682, 7.73], [6.719, 3.737, 15.932], [4.869, 7.239, 5.613], [5.256, 8.692, 12.725], [10.0, 7.893, 5.5], [8.78, 8.806, 6.081], [2.59, 0.085, 10.831], [7.026, 10.352, 8.937], [6.385, 4.001, 10.877], [5.136, 4.863, 11.426], [3.718, 4.28, 10.892], [1.196, 3.428, 10.432], [5.224, 0.85, 6.953], [3.758, 9.966, 8.639], [3.523, 6.596, 13.037], [5.335, 6.431, 11.211], [0.204, 5.249, 5.144], [0.657, 6.54, 7.382], [2.857, 9.301, 9.829], [5.748, 2.313, 6.432], [9.15, 4.165, 10.957], [1.936, 2.214, 15.992], [10.016, 3.754, 15.629], [7.592, 2.233, 23.549], [5.275, 6.663, 15.007], [6.92, 9.288, 17.784], [4.775, 3.912, 19.289], [4.614, 7.268, 19.442], [0.338, 9.33, 19.794], [3.813, 3.044, 17.467], [2.342, 5.737, 23.543], [9.623, 7.186, 19.382], [10.034, 2.236, 23.492], [2.052, 9.701, 16.062], [7.594, 5.731, 23.544], [2.335, 9.236, 23.546], [9.987, 7.488, 21.535], [8.738, 7.485, 23.122], [2.957, 0.222, 18.502], [6.151, 9.232, 22.022], [6.065, 2.223, 19.806], [8.739, 0.482, 23.124], [0.836, 5.837, 19.865], [7.265, 3.979, 21.732], [3.048, 6.762, 16.382], [7.363, 8.563, 16.016], [3.486, 0.484, 23.122], [4.738, 0.483, 21.537], [7.267, 0.48, 21.736], [1.978, 2.178, 18.229], [4.738, 7.482, 21.535], [3.486, 7.486, 23.119], [3.488, 3.985, 23.124], [9.821, 0.656, 19.47], [5.513, 9.196, 19.749], [5.743, 0.614, 17.844], [0.902, 5.738, 22.016], [6.675, 8.523, 14.203], [5.805, 5.642, 19.893], [6.152, 5.732, 22.021], [7.266, 7.484, 21.734], [4.738, 3.983, 21.539], [9.989, 0.484, 21.536], [8.766, 2.523, 18.886], [10.034, 5.737, 23.489], [1.808, 6.048, 18.023], [3.562, 5.477, 18.886], [1.234, 4.046, 18.069], [2.016, 7.488, 21.728], [2.017, 0.487, 21.73], [2.8, 7.918, 18.887], [6.151, 2.23, 22.022], [9.921, 4.159, 19.356], [0.899, 9.237, 22.017], [3.442, 2.407, 19.758], [4.59, 0.607, 19.476], [10.03, 9.237, 23.491], [0.902, 2.236, 22.019], [2.34, 2.236, 23.548], [5.2, 4.436, 12.992], [8.716, 5.572, 20.019], [7.897, 0.197, 19.148], [8.064, 8.136, 18.794], [4.776, 9.232, 23.489], [8.739, 3.981, 23.119], [4.782, 2.232, 23.496], [4.784, 5.736, 23.495], [7.587, 9.233, 23.554], [2.017, 3.986, 21.732], [0.492, 7.61, 17.778], [0.581, 2.617, 14.476], [9.988, 3.982, 21.534], [1.535, 9.318, 17.99], [0.628, 2.256, 19.902], [3.603, 2.927, 15.721], [0.694, 6.841, 13.047], [4.185, 1.324, 14.964], [5.166, 4.023, 15.462], [8.11, 1.044, 15.128], [5.303, 7.734, 17.538], [8.013, 0.702, 16.82], [7.206, 2.569, 14.882], [8.418, 9.932, 11.798], [7.803, 7.667, 12.859], [3.309, 10.237, 15.046], [7.08, 0.019, 14.119], [6.577, 3.239, 17.488], [9.643, 5.502, 17.755], [9.341, 5.335, 16.016], [4.284, 5.343, 14.215], [7.223, 1.721, 18.309], [5.644, 1.557, 12.658], [9.967, 6.581, 15.083], [2.911, 4.277, 14.671], [0.497, 0.651, 17.868]]}, "run_times": ["melt and quench of 2 cells with the learned potential PET-MAD, 64 runs (166 atoms): 2,185 to 6,612 s each on 4 vCPUs (AMD EPYC, Intel Xeon).", "r²SCAN relaxation, 128 runs (166 atoms): 106 to 1,053 s each on 16 vCPUs (AMD EPYC, Intel Xeon).", "HSE06 single point, 4 runs (166 atoms): 388 to 528 s each on 16 vCPUs (AMD EPYC)."]}